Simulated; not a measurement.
{"formula": "Pd5Zn", "space_group": "P-62m", "property": "relaxed structure and formation energy", "method": {"name": "r²SCAN", "program": "dft", "known_error": "On alloys and other crystals with few anions or none in our tests, it missed measured formation enthalpies by 0.05 eV per atom and volumes by 1.5% on average. Its competing phases and elements may have used any of our builds. Put on one zero, their energies agreed within 0.13 meV per atom in nine of ten, but about one magnetic run in fifty ended in another state."}, "notes": ["A learned potential took the relaxation's first steps, and DFT finished it. No distortion of lower symmetry was looked for, except any that an order of spins or orbitals brings, so the crystal may be unstable against one.", "The hull is built from a list of measured and predicted phases of these elements, in the same method. Most of those were relaxed by a learned potential and then loosely by DFT, which in a few left the potential's cell as it was.", "In our tests the cohesive energies of 22 transition metals missed by 0.4 eV per atom on average, and a compound carries its elements' errors in proportion.", "The states at the Fermi level are averaged over about 0.1 eV.", "A label such as Pd1 counts that element's sites, in the structure's order.", "The formation energy is relative to fcc Pd (ferromagnetic in r²SCAN, unlike the real metal; the moments lower that metal by about 10 meV per Pd atom) and hcp Zn."], "structure": {"cell": {"a": 4.754, "c": 4.505}, "sites": [["Pd", "2c", "1/3", "2/3", 0], ["Pd", "3g", 0.3294, 0, 0.5], ["Zn", "1a", 0, 0, 0]], "relaxed_in": "r²SCAN", "before_relaxation": {"source": "a calculated one, made by putting other elements into a structure from the Materials Project or the Crystallography Open Database and relaxing it with the learned potential PET-OMat", "space_group": "P-62m", "cell": {"a": 4.801, "c": 4.548}, "sites": [["Pd", "2c", "1/3", "2/3", 0], ["Pd", "3g", 0.3308, 0, 0.5], ["Zn", "1a", 0, 0, 0]]}}, "values": {"formation_energy_eV_per_atom": -0.213, "energy_above_hull_meV_per_atom": 31, "cohesive_energy_eV_per_atom": 3.88, "band_gap_eV": 0.0, "states_at_fermi_level_per_eV_per_atom": 1.15, "unenhanced_sommerfeld_coefficient_mJ_per_K2_per_mol_of_atoms": 2.71, "density_g_per_cm3": 11.25, "volume_Å3_per_atom": 14.7, "magnetic_order": "none", "dimensions_of_bonding": 3, "is_polar": false, "nearest_neighbours_Å": {"Pd–Pd": 2.71, "Pd–Zn": 2.74}, "neighbours": {"Pd1": "9 Pd (3 at 2.74 and 6 at 2.76 Å) and 3 Zn at 2.74 Å [anticuboctahedron]", "Pd2": "10 Pd (2 at 2.71 and 8 at 2.76 Å) and 2 Zn at 2.74 Å [anticuboctahedron]", "Zn": "12 Pd at 2.74 Å [anticuboctahedron]"}, "lowest_mixture_of_other_formulas": [{"formula": "Pd8Zn", "space_group": "I4/mmm", "share_of_atoms": 0.75, "formation_energy_eV_per_atom": -0.166, "structure_is_from": "OQMD"}, {"formula": "Pd2Zn", "space_group": "Pnma", "share_of_atoms": 0.25, "formation_energy_eV_per_atom": -0.48, "structure_is_from": "the Materials Project"}], "energy_above_that_mixture_meV_per_atom": 31}, "notes_on_the_results": {"notes": ["Another structure of this formula, one from OQMD in space group Cmmm, lies 27 meV per atom below the crystal. That structure has a formation energy of −0.240 eV per atom and 14.6 Å³ per atom, and is listed with 6 atoms in its primitive cell. On its own mesh of k-points, that structure's gap is zero in r²SCAN.", "The relaxed crystal is itself among the listed phases, one built by analogy with a form of MgPd₅.", "No lower state came from starting with parallel or opposed spins. The first, coarse run had moments, which died in the relaxation."]}, "run_times": {"relaxation_and_ground_state": ["The learned potential PET-MAD, first guess at the structure, which DFT may not use (6 atoms): 11 s on 4 vCPUs (AMD EPYC).", "r²SCAN single point, 11 runs: from 4 s (6 atoms, 5×5×5 k-mesh, spin-polarised) to 23 s (6 atoms, 576 k-points, spin-polarised, light settings) on 4 vCPUs, summing to 2.1 min.", "r²SCAN single point (12 atoms, 288 k-points, spin-polarised, light settings): 16 s on 16 vCPUs (Intel Xeon).", "r²SCAN relaxation, 2 runs (6 atoms, 8×8×8 k-mesh, spin-polarised, 5 steps): 15 to 19 s each on 4 vCPUs (AMD EPYC).", "r²SCAN relaxation (6 atoms, 11×11×11 k-mesh, 5 steps): 14 s on 16 vCPUs (Intel Xeon).", "r²SCAN single point with band energies (6 atoms, 576 k-points, bands at 210 k-points): 13 s on 4 vCPUs (AMD EPYC).", "Together these used 20 vCPU-minutes."]}}